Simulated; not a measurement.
{"material": "amorphous SiO₂/largely crystalline HfO₂ with an oxide layer of 75% Sc and 25% Y", "family": "dipole layers between amorphous silica and largely crystalline hafnia", "design": {"dopant": "Y", "codopant": "Sc", "share": 75}, "added_cations_1e14_per_cm2": {"Sc": 5.44, "Y": 1.81}, "method": "Learned potentials made this structure. NEP89 quenched the two films, and PET-MAD relaxed them, and then, with every mass set to 25 u, melted the middle of the stack at 5000 K, held it at 3200 K for 4.5 ps, cooled it to 1400 K in 9 ps and then to 100 K, and relaxed it. r²SCAN at 500 eV (PAW, Γ point, dipole correction) then relaxed it for up to 12 steps, towards 0.12 eV/Å. Atoms tagged 0 stayed where the potentials put them, and those tagged 2 moved as one body. The undoped stacks' and crystalline oxides' values were calculated beforehand in the DFT code, with the same PAW files. A threshold shift is the vacuum step of a blank, which is the same stack with a layer of HfO₂, less this stack's.", "check_against_measurements": "This method missed its check: for six elements, differences between mean shifts were 0.32 V off, where 0.25 was allowed and predicting no change gives 0.44. That supports a large change's direction, and not its size. The other quantities are unchecked. Measured with Sc alone, in other stacks: −0.05 V for a whole film of its oxide, with fixed charge taken out (Adachi et al., ECS Transactions 11(4), 157, 2007). Measured with Y alone, in other stacks: −0.14 V for 0.1 nm of its oxide, and −0.22 V for 0.7 nm (Zheng et al., IEEE Transactions on Electron Devices, 2022).", "limits": "There is no silicon channel, gate metal or fixed charge, and the layer was put at the interface by hand. The potentials have no explicit long-range electrostatics. PET-MAD's energies favour large dipoles more than r²SCAN's do, so it probably exaggerates differences between layers. The slab's free faces can set its gap. The melt's height is fixed by an assumed volume for each oxide, which the added thickness mostly repeats.", "note": "This is one small glass. Its step scatters from glass to glass by 0.6 to 1.2 V, depending on the layer, so only the mean of many is a prediction. A state's shares are as the DFT code divides it among the atoms, and another division would give other shares.", "zero_of_the_shifts": "The blank only adds HfO₂ to HfO₂, which should shift nothing, yet its vacuum step lies 0.26 ± 0.05 V from that of the stack with no layer, for an unknown cause. So the zero of these shifts is unsure by about that much, and those from the blank were mostly more negative than the measured ones. This layer's mean shift is negative from the blank and positive from the stack with no layer, so the calculation doesn't show which way it moves a threshold.", "threshold_shift_of_all_cells_V": {"mean": -0.136, "standard_error": 0.066, "cells": 128, "mean_from_the_stack_with_no_layer": 0.129}, "r2SCAN": {"vacuum_step_hafnia_less_silica_eV": -2.257, "slab_gap_eV": 3.805, "highest_filled_state_shares": {"O": 0.95, "Si": 0.03, "Hf": 0.0, "Sc": 0.02, "Y": 0.0}, "lowest_empty_state_shares": {"O": 0.39, "Si": 0.0, "Hf": 0.61, "Sc": 0.0, "Y": 0.0}, "threshold_shift_V": 0.334, "largest_force_left_eV_per_angstrom": 0.238, "dopants": {"Sc": {"effective_coordination_number": 4.02, "oxygen_bond_angstrom": 2.018, "share_of_its_oxygens_on_Si": 0.53, "share_of_its_oxygens_on_Hf": 0.42}, "Y": {"effective_coordination_number": 5.9, "oxygen_bond_angstrom": 2.317, "share_of_its_oxygens_on_Si": 0.15, "share_of_its_oxygens_on_Hf": 0.77}}, "Si_O_Si_bridges": 42, "oxygens_on_one_Si": 12, "O_O_bonds": 0}, "structure_from_the_learned_potentials": {"cell_angstrom": [10.5, 10.5, 29.0], "elements": "O O O O O Si O Si O O O O Si O Si O Si O Si O O O O Si O Si Si Si O Si O O O Si O Si Si O Si Si O O Si O O Si O Si O O O O O O O Si Si O O O O Si O O O O O O Si O O Si O O O O Hf O Hf Hf Hf Hf O O O O O O O Hf O O O O O O Hf O Hf Hf O O O O O O Hf O O O O Hf O Hf O O O Hf O Hf O O O O Hf O O O O O Hf Hf Hf O O Hf Hf O O Hf O Hf Hf Hf O O Sc O O O O Sc Sc Sc Sc O O O Sc Y O Y O O", "tags": "11101000101010011001111111101001000111111101001000110011101000000100001011211122222121222121112122121111212211212121222222112212221211111211211211111111111111111111", "positions_angstrom": [[3.352, 2.112, 9.849], [2.225, 7.787, 9.929], [5.47, 6.793, 11.101], [7.817, 4.798, 8.044], [9.667, 4.88, 12.921], [1.522, 1.25, 6.294], [5.402, 3.393, 7.788], [4.64, 0.647, 6.425], [2.876, 6.061, 11.647], [2.52, 8.545, 5.474], [4.273, 4.743, 9.808], [1.077, 5.396, 6.774], [4.185, 0.791, 9.405], [9.558, 6.74, 8.006], [8.636, 4.002, 6.888], [9.674, 0.956, 9.554], [3.514, 8.848, 13.341], [3.071, 0.876, 6.18], [10.462, 2.067, 8.647], [4.682, 9.792, 12.7], [2.207, 8.698, 12.406], [7.524, 6.948, 9.494], [0.411, 8.129, 14.962], [9.481, 5.951, 11.758], [1.323, 0.921, 11.141], [1.27, 8.076, 11.219], [5.923, 10.243, 11.738], [1.106, 8.886, 6.191], [4.74, 4.704, 12.471], [4.436, 5.568, 5.792], [0.708, 10.421, 5.731], [0.795, 2.996, 9.714], [4.964, 9.688, 5.791], [10.241, 6.297, 6.586], [1.336, 2.779, 5.688], [8.23, 0.924, 13.234], [4.345, 5.62, 11.171], [9.444, 0.586, 12.201], [0.717, 6.639, 15.448], [10.36, 0.276, 10.909], [4.218, 7.478, 13.898], [9.345, 5.233, 10.28], [2.011, 4.146, 6.32], [0.151, 9.198, 10.766], [1.316, 8.785, 7.818], [4.153, 4.334, 8.272], [2.16, 3.172, 12.018], [5.995, 3.208, 6.263], [0.04, 7.7, 5.808], [4.352, 5.691, 7.413], [0.313, 6.878, 11.726], [8.072, 6.783, 11.997], [7.597, 3.036, 6.158], [9.241, 5.176, 5.919], [3.05, 10.157, 9.399], [1.94, 2.35, 10.68], [6.976, 7.389, 10.946], [9.753, 3.099, 7.629], [6.821, 8.977, 11.253], [5.626, 4.54, 5.398], [3.855, 8.33, 7.713], [4.02, 8.399, 6.083], [4.667, 7.1, 5.347], [5.421, 1.825, 5.659], [1.115, 1.322, 7.839], [5.316, 0.489, 10.473], [2.792, 3.655, 7.674], [5.012, 0.698, 8.009], [2.661, 8.774, 8.735], [3.067, 4.83, 5.278], [1.535, 5.438, 14.658], [8.626, 5.834, 8.974], [5.703, 0.249, 20.053], [5.739, 5.42, 20.002], [2.218, 1.943, 23.72], [3.667, 5.367, 18.155], [3.978, 9.349, 19.584], [9.815, 5.978, 16.041], [7.468, 8.341, 23.293], [2.216, 5.754, 22.198], [0.468, 8.342, 23.296], [0.468, 3.09, 23.295], [7.468, 6.868, 21.905], [9.218, 0.32, 16.531], [0.467, 9.592, 21.711], [0.205, 7.721, 18.627], [0.468, 1.619, 21.906], [5.719, 7.196, 23.719], [0.468, 4.342, 21.713], [7.209, 10.156, 15.995], [9.216, 9.635, 23.667], [7.22, 0.031, 18.083], [2.207, 5.425, 20.177], [3.998, 0.224, 18.095], [9.217, 1.943, 23.719], [9.148, 2.855, 19.87], [3.968, 8.341, 23.296], [7.467, 1.618, 21.905], [5.663, 1.474, 18.246], [5.717, 5.754, 22.197], [7.474, 2.55, 17.99], [4.012, 2.726, 17.469], [5.617, 2.914, 19.675], [7.555, 5.235, 17.928], [2.217, 7.194, 23.722], [7.978, 7.82, 18.464], [5.717, 0.505, 22.195], [9.218, 7.194, 23.721], [5.658, 8.2, 19.729], [3.769, 7.988, 18.007], [3.966, 4.34, 21.714], [0.667, 9.429, 19.594], [7.467, 9.592, 21.709], [2.104, 6.758, 18.631], [3.966, 9.591, 21.712], [2.324, 2.918, 19.582], [2.215, 9.636, 23.67], [2.217, 0.505, 22.196], [0.468, 6.869, 21.906], [9.218, 0.506, 22.194], [5.717, 1.945, 23.72], [5.717, 4.386, 23.672], [1.997, 6.855, 16.539], [9.217, 5.425, 19.977], [7.467, 3.09, 23.296], [3.968, 1.618, 21.906], [2.275, 8.229, 20.03], [3.967, 6.867, 21.909], [7.465, 4.341, 21.712], [2.214, 4.385, 23.672], [7.446, 4.036, 19.557], [9.218, 5.755, 22.197], [7.308, 9.279, 19.648], [9.274, 10.44, 19.827], [4.718, 6.147, 16.033], [2.262, 1.435, 18.091], [3.97, 4.116, 19.653], [9.217, 4.384, 23.669], [2.206, 0.29, 20.024], [9.074, 1.373, 18.266], [5.718, 9.636, 23.669], [0.451, 3.861, 19.637], [9.306, 6.296, 18.061], [3.968, 3.09, 23.297], [8.511, 2.281, 14.05], [3.827, 3.864, 14.766], [8.794, 4.219, 14.5], [6.036, 8.574, 16.293], [0.64, 5.171, 18.164], [5.801, 1.088, 16.074], [3.042, 9.545, 14.777], [4.078, 8.136, 15.935], [2.588, 4.7, 13.03], [3.09, 5.012, 16.228], [5.39, 5.589, 14.162], [6.81, 0.905, 12.43], [7.116, 5.034, 14.591], [1.119, 10.185, 17.777], [4.01, 2.003, 15.518], [5.841, 6.707, 18.049], [8.048, 10.137, 14.228], [0.737, 10.144, 15.603], [0.357, 2.313, 18.102], [2.188, 1.426, 16.009]]}, "structure_after_r2SCAN": {"cell_angstrom": [10.5, 10.5, 29.0], "elements": "O O O O O Si O Si O O O O Si O Si O Si O Si O O O O Si O Si Si Si O Si O O O Si O Si Si O Si Si O O Si O O Si O Si O O O O O O O Si Si O O O O Si O O O O O O Si O O Si O O O O Hf O Hf Hf Hf Hf O O O O O O O Hf O O O O O O Hf O Hf Hf O O O O O O Hf O O O O Hf O Hf O O O Hf O Hf O O O O Hf O O O O O Hf Hf Hf O O Hf Hf O O Hf O Hf Hf Hf O O Sc O O O O Sc Sc Sc Sc O O O Sc Y O Y O O", "tags": "11101000101010011001111111101001000111111101001000110011101000000100001011211122222121222121112122121111212211212121222222112212221211111211211211111111111111111111", "positions_angstrom": [[3.363, 2.073, 9.812], [2.274, 7.754, 9.947], [5.568, 6.684, 11.246], [7.817, 4.798, 8.044], [9.684, 4.774, 12.899], [1.522, 1.25, 6.294], [5.402, 3.393, 7.788], [4.64, 0.647, 6.425], [2.998, 5.799, 11.762], [2.52, 8.545, 5.474], [4.381, 4.704, 9.818], [1.077, 5.396, 6.774], [4.232, 0.763, 9.421], [9.558, 6.74, 8.006], [8.636, 4.002, 6.888], [9.678, 0.906, 9.506], [3.626, 8.691, 13.355], [3.071, 0.876, 6.18], [10.462, 2.067, 8.647], [4.674, 9.742, 12.684], [2.264, 8.547, 12.48], [7.539, 6.948, 9.522], [0.62, 7.569, 14.991], [9.533, 5.874, 11.766], [1.322, 0.807, 11.051], [1.31, 8.006, 11.24], [5.938, 10.215, 11.762], [1.106, 8.886, 6.191], [4.995, 4.568, 12.54], [4.436, 5.568, 5.792], [0.708, 10.421, 5.731], [0.796, 2.965, 9.734], [4.964, 9.688, 5.791], [10.241, 6.297, 6.586], [1.336, 2.779, 5.688], [8.3, 0.742, 13.262], [4.467, 5.475, 11.239], [9.419, 0.491, 12.115], [0.917, 6.071, 15.442], [10.35, 0.189, 10.842], [4.439, 7.364, 13.83], [9.34, 5.214, 10.273], [2.011, 4.146, 6.32], [0.173, 9.105, 10.779], [1.316, 8.785, 7.818], [4.153, 4.334, 8.272], [2.211, 2.936, 12.028], [5.995, 3.208, 6.263], [0.04, 7.7, 5.808], [4.352, 5.691, 7.413], [0.364, 6.794, 11.73], [8.117, 6.736, 12.051], [7.597, 3.036, 6.158], [9.241, 5.176, 5.919], [3.121, 10.105, 9.452], [1.945, 2.243, 10.637], [7.027, 7.355, 10.986], [9.753, 3.099, 7.629], [6.821, 8.932, 11.28], [5.626, 4.54, 5.398], [3.855, 8.33, 7.713], [4.02, 8.399, 6.083], [4.667, 7.1, 5.347], [5.421, 1.825, 5.659], [1.115, 1.322, 7.839], [5.379, 0.507, 10.498], [2.792, 3.655, 7.674], [5.012, 0.698, 8.009], [2.661, 8.774, 8.735], [3.067, 4.83, 5.278], [1.754, 4.952, 14.585], [8.626, 5.834, 8.974], [5.919, -0.621, 20.041], [5.938, 4.582, 19.95], [2.452, 1.053, 23.711], [3.926, 4.555, 18.017], [4.216, 8.492, 19.556], [10.038, 5.34, 16.016], [7.702, 7.45, 23.284], [2.45, 4.864, 22.189], [0.701, 7.451, 23.286], [0.702, 2.2, 23.286], [7.702, 5.977, 21.896], [9.414, -0.33, 16.518], [0.701, 8.702, 21.702], [0.405, 6.865, 18.709], [0.702, 0.729, 21.896], [5.952, 6.305, 23.71], [0.702, 3.452, 21.703], [7.433, 9.553, 15.932], [9.449, 8.744, 23.657], [7.445, -0.797, 18.058], [2.488, 4.588, 20.142], [4.205, -0.661, 18.038], [9.45, 1.053, 23.71], [9.337, 2.031, 19.906], [4.202, 7.45, 23.287], [7.7, 0.728, 21.896], [5.862, 0.651, 18.278], [5.951, 4.864, 22.188], [7.666, 1.725, 18.036], [4.234, 1.869, 17.66], [5.843, 2.067, 19.741], [7.785, 4.404, 17.904], [2.451, 6.304, 23.712], [8.192, 7.0, 18.409], [5.95, -0.385, 22.186], [9.451, 6.303, 23.711], [5.898, 7.341, 19.659], [4.026, 7.167, 17.962], [4.199, 3.45, 21.705], [0.89, 8.582, 19.589], [7.701, 8.701, 21.7], [2.334, 5.924, 18.612], [4.199, 8.7, 21.703], [2.53, 2.096, 19.673], [2.449, 8.745, 23.66], [2.45, -0.385, 22.187], [0.702, 5.978, 21.897], [9.451, -0.385, 22.185], [5.951, 1.054, 23.711], [5.95, 3.496, 23.662], [2.125, 6.199, 16.581], [9.431, 4.59, 19.98], [7.701, 2.2, 23.286], [4.201, 0.728, 21.897], [2.52, 7.387, 19.991], [4.201, 5.976, 21.9], [7.699, 3.451, 21.703], [2.448, 3.495, 23.663], [7.641, 3.214, 19.548], [9.452, 4.864, 22.187], [7.533, 8.438, 19.612], [9.488, 9.582, 19.853], [4.835, 5.668, 15.744], [2.486, 0.636, 18.2], [4.2, 3.275, 19.562], [9.451, 3.493, 23.66], [2.454, -0.574, 20.041], [9.274, 0.566, 18.34], [5.952, 8.746, 23.659], [0.656, 3.03, 19.634], [9.518, 5.478, 18.064], [4.201, 2.199, 23.287], [8.65, 2.039, 14.139], [3.775, 3.007, 14.81], [8.961, 4.001, 14.507], [6.276, 7.932, 16.12], [0.841, 4.338, 18.15], [5.974, 0.39, 16.109], [3.251, 9.283, 14.864], [4.291, 7.702, 15.946], [2.918, 4.285, 13.073], [3.327, 4.444, 16.06], [5.865, 5.748, 13.935], [6.824, 0.8, 12.562], [7.353, 4.941, 14.702], [1.297, 9.383, 17.803], [4.081, 1.221, 15.562], [6.048, 5.895, 17.935], [8.183, 9.866, 14.149], [0.908, 9.592, 15.632], [0.564, 1.465, 18.224], [2.26, 0.823, 16.186]]}, "run_times": ["melt and quench of 2 cells with the learned potential PET-MAD, 64 runs (164 atoms): 3,015 to 5,520 s each on 4 vCPUs (AMD EPYC, Intel Xeon).", "r²SCAN relaxation, 128 runs (164 atoms): 101 to 997 s each on 16 vCPUs (AMD EPYC, Intel Xeon).", "HSE06 single point, 4 runs (164 atoms): 421 to 898 s each on 16 vCPUs (AMD EPYC, Intel Xeon)."]}